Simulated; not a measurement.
{"formula": "CaMg3GeN4", "space_group": "Cm", "property": "point defect", "of": {"defect": "Ge vacancy"}, "method": {"name": "HSE06 supercell at one k-point, with the atoms held where r²SCAN left them after a search in PBEsol, and corrected for its size", "program": "VASP 6.6.1, with our DFT code for the band gap and the permittivities, and pydefect 0.10.1 for the correction"}, "notes": ["Charges from +2 to −4 were calculated, in a supercell of 72 atoms whose images lie 10.6 Å apart. There, at one mean-value k-point, away from Γ, VASP relaxed 51 defect structures with PBEsol, and then, with r²SCAN, the best at each charge that the defect held. A relaxation stops, often at its first step in the second functional, once it is predicted to gain under 4 meV more in the first or 8 meV in the second, and that gain is counted. One that runs out of steps may have up to 50 meV left. The size correction (after Kumagai and Oba) uses a static permittivity of 10.5 to 15.8 by axis.", "The remaining notes are on the crystal's structure and ground state.", "The gap in r²SCAN is typically 20 to 30% too narrow, by our tests."], "caution": "Some of these results are doubtful; see the notes after them.", "structure": {"cell": {"a": 11.378, "b": 3.296, "c": 8.249, "beta": 131.99}, "sites": [["Ca", "2a", 0, 0, 0], ["Mg", "2a", 0.1413, 0, 0.7886], ["Mg", "2a", 0.3381, 0, 0.5367], ["Mg", "2a", 0.7895, 0, 0.152], ["Ge", "2a", 0.5856, 0, 0.3785], ["N", "2a", 0.1395, 0, 0.5378], ["N", "2a", 0.3815, 0, 0.1127], ["N", "2a", 0.5566, 0, 0.8377], ["N", "2a", 0.7257, 0, 0.333]], "relaxed_in": "r²SCAN", "starting_structure": "a calculated one, made by putting other elements into a structure from the Materials Project or the Crystallography Open Database and relaxing it with the learned potential PET-OMat"}, "values": {"host_band_gap_eV": 2.32, "stable_charges": null, "transition_levels": [{"charges": "+2/0", "above_valence_band_eV": 0.99, "below_conduction_band_eV": 1.33}, {"charges": "0/-3", "above_valence_band_eV": null, "below_conduction_band_eV": null}, {"charges": "-3/-4", "above_valence_band_eV": null, "below_conduction_band_eV": null}]}, "ground_state": {"method": "r²SCAN", "program": "our DFT code", "energy_above_hull_meV_per_atom": 47, "magnetic_order": "none"}, "notes_on_the_results": {"notes": ["VASP then ran HSE06 on eight of the defect's structures and on the perfect cell, with the atoms held. Those are the states that were stable in r²SCAN or might become so, and the hybrid hasn't tested any other charge. The valence-band top is the perfect cell's highest level, moved by r²SCAN's step from its k-point to the true top, and the gap of 2.3 eV is HSE06's by our DFT code.", "The study in r²SCAN has these doubts. The closed shell at a charge of −2 came out unstable beside a stable open one, from whose structure it wasn't started. So a lower form or spin of it may have been missed, and its energy and levels aren't settled. The hybrid ran only on its structures, so a level beside a charge of −2 isn't settled here either.", "A hybrid can put a charge's structures and spins in another order than r²SCAN does, and tends to favour bonds between anions. So any other one that r²SCAN had relaxed was to be repeated too, if by r²SCAN's differences of energy it would come within 0.2 eV of being stable in HSE06, or within 0.8 eV where it has more such bonds than r²SCAN's choice. That added one run, at a charge of +1, but that changes none of the stable states.", "As the Fermi level rises through the gap, the defect's charge seems to go from +2 to 0, then −3, then −4. (+2/0) lies 0.99 eV above the valence-band top and 1.33 eV below the conduction-band bottom. It takes more than one electron at once (negative U), and there the charge +1 lies 0.19 eV higher. (0/−3) isn't settled, and came out 1.78 eV above the valence-band top and 0.55 eV below the conduction-band bottom. It takes more than one electron at once (negative U), and there the charge −1 lies 0.33 eV higher and −2 lies 1.41 eV higher.", "At a charge of −4, its 4 nearest N (at first 1.84 to 1.93 Å away) move by 0.2 to 0.7 Å outwards. At a charge of −3, with one unpaired electron and 63% of the atoms' spin on one N, its 4 nearest N (at first 1.84 to 1.93 Å away) move by 0.1 to 0.7 Å outwards. At a charge of 0, one N atom nearby moves 2.1 Å, into the empty site, and then has 2 N at 1.36 Å. At a charge of +2, one N atom nearby moves 2.5 Å, into the empty site, and then has 3 N at 1.33 to 1.41 Å.", "At a charge of +2, HSE06 leaves a force of 1.3 eV/Å, net of any in the perfect cell, on an atom, so that state might gain up to some tenths of an eV by relaxing.", "At a charge of −2 or above, the vacancy's holes can bond the anions around it in many ways. So further starting structures brought those anions together, or moved one towards the empty site. The most promising new structures, if any, were also relaxed in r²SCAN, and count where it finds them clearly lower. A still lower one isn't ruled out. That near the conduction-band bottom, and at so high a charge, (−3/−4) may not lie in the gap at all, given the error of the correction for the cell's size.", "At a charge of +2 it has in effect become N on Ge's site beside a vacancy of N. No barrier to that change was calculated, so a plain vacancy may persist, with other levels. Only the nearest neighbours are listed, so longer bonds may be left out.", "Separate calculations, on this crystal or similar ones, suggest that, at a charge of −4, the vacancy may have a lower structure than this search found, in which an atom of another element has left its own site for the empty one. So the values that this is estimated to change most aren't given, and others may be off by some tenths of an eV. The other values and notes are for the structures that were found, which may persist behind a barrier that wasn't calculated.", "The remaining notes are on the crystal's structure and ground state.", "The crystal lies 47 meV per atom above another structure of this formula, one built by analogy with a form of CaMg₃SiN₄, in space group I4_1/a."], "on_the_method": {"known_error": "This sort of defect wasn't checked systematically, but donors' levels deeper than 0.1 eV were 0.3 eV from measured ones on average, and anion vacancies' 0.5 eV."}}, "run_times": {"this_property": ["Our DFT code, r²SCAN single point (9 atoms, 81 k-points): 13 s on 4 vCPUs (Intel Xeon).", "Our DFT code, HSE06 single point with band energies (9 atoms, 81 k-points, bands at 2 k-points): 62 s on 16 vCPUs (Intel Xeon).", "Our DFT code, r²SCAN single point with band energies (9 atoms, 192 k-points, bands at 4 k-points): 18 s on 4 vCPUs (Intel Xeon).", "Our DFT code, r²SCAN DFPT Γ-point phonons, permittivity and Born charges with their ground state (9 atoms, 144 k-points, further k-points of its own for the field's response): 4.3 min on 4 vCPUs (Intel Xeon Platinum 8259CL).", "pydefect, finite-size charge corrections, 63 runs: 1 to 5 s each on 4 vCPUs, summing to 2.5 min.", "Its runs, timed or not, include those on the perfect crystal, and the semilocal search for the defect's structures."]}}